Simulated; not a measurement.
{"formula": "SmNiIn", "space_group": "P-62m", "property": "Raman spectrum", "method": {"name": "harmonic modes at Γ, from force constants by perturbation theory in r²SCAN", "program": "Our DFT code, with our own scripts for the modes and their symmetries", "known_error": "In our tests on 8 metals, half of 23 measured Raman lines were met within 2.1%, but three were 13 to 15% off."}, "notes": ["The lines' areas aren't calculated.", "The k-points can move a metal's low modes far: in our tests a denser mesh raised one by half in one metal, and made a large imaginary one real in another.", "Our tests of these vibrations against measurement had no crystal with a partly filled 4f shell in the core.", "The remaining notes are on the crystal's structure and ground state.", "Sm is calculated as trivalent, with its 4f electrons held in the core, so their moment and levels are left out. Its PAW file is pslibrary's, regenerated with an added f projector that was set by agreement with VASP."], "caution": "Some of these results are doubtful; see the notes after them.", "values": {"lines_allowed_by_symmetry": 10, "strongest_line_cm-1": null, "strongest_line_percent_of_area": null, "strongest_line_efficiency_1e-9_per_cm_per_sr": null, "total_efficiency_1e-9_per_cm_per_sr": null, "lines": [{"frequency_cm-1": 82, "symmetry": "E′", "kinetic_energy_and_motion": "Sm 71%, In 18%"}, {"frequency_cm-1": 85, "symmetry": "E″", "kinetic_energy_and_motion": "Sm 94%"}, {"frequency_cm-1": 85, "symmetry": "A1′", "kinetic_energy_and_motion": "Sm 75%, In 25%"}, {"frequency_cm-1": 100, "symmetry": "E′", "kinetic_energy_and_motion": "In 49%, Ni 31%, Sm 20%"}, {"frequency_cm-1": 116, "symmetry": "E″", "kinetic_energy_and_motion": "In 94%"}, {"frequency_cm-1": 123, "symmetry": "E′", "kinetic_energy_and_motion": "Ni 83%"}, {"frequency_cm-1": 129, "symmetry": "E′", "kinetic_energy_and_motion": "Ni 93%"}, {"frequency_cm-1": 142, "symmetry": "E′", "kinetic_energy_and_motion": "In 46%, Sm 38%, Ni 16%"}, {"frequency_cm-1": 152, "symmetry": "A1′", "kinetic_energy_and_motion": "In 75%, Sm 25%"}, {"frequency_cm-1": 157, "symmetry": "E′", "kinetic_energy_and_motion": "Ni 47%, In 45%"}], "optical_modes_by_where_symmetry_allows_them": {"Raman": "2A1′ + 2E″", "infrared": "3A2″", "Raman and infrared": "6E′", "neither Raman nor infrared": "A1″ + 2A2′"}}, "structure": {"cell": {"a": 7.445, "c": 3.89}, "sites": [["Sm", "3f", 0.4142, 0, 0], ["Ni", "1a", 0, 0, 0], ["Ni", "2d", "1/3", "2/3", 0.5], ["In", "3g", 0.7519, 0, 0.5]], "relaxed_in": "r²SCAN", "starting_structure": "a calculated one from the Materials Project"}, "ground_state": {"method": "r²SCAN", "program": "our DFT code", "energy_above_hull_meV_per_atom": 3, "magnetic_order_without_4f_moments": "none"}, "notes_on_the_results": {"notes": ["In r²SCAN the crystal has no gap, so any laser would be in resonance.", "A separate calculation of its harmonic spectrum, by frozen waves, found no imaginary mode at its own wavevectors.", "The remaining notes are on the crystal's structure and ground state.", "Learned potentials relaxed some other structures of this formula and put them higher, and DFT didn't calculate them, so one may still be lower."]}, "run_times": {"this_property": ["Our DFT code, r²SCAN DFPT Γ-point phonons with their ground state (9 atoms, 637 k-points): 40 min on 16 vCPUs (Intel Xeon)."]}}